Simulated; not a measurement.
{"formula": "Na2HgThS4", "space_group": "P2/m", "property": "refractive index and optical absorption", "method": {"name": "r²SCAN by independent particles, moved to HSE06's gap, without excitons, local fields, phonons or spin–orbit coupling", "program": "dft", "known_error": "In our tests on 54 crystals with direct gaps over 1.2 eV, it missed the refractive index measured below the gap by 3% on average, while Abbe numbers were about a quarter too high, and absorption near the edge was often only half the measured."}, "notes": ["If p, d or f levels of Hg form a band edge, spin–orbit coupling mixes them, which can brighten a weak or forbidden transition, though not one that parity forbids, and can shrink the spread between polarisations.", "The onsets share the error of HSE06's gap. In our tests on 150 semiconductors to which it gave 1 to 4 eV, HSE06 missed the measured gap by 0.3 eV on average, and was up to about 1 eV too narrow in ionic ones.", "The remaining notes are on the crystal's structure and ground state.", "The gap in r²SCAN is typically 20 to 30% too narrow, by our tests."], "values": {"refractive_index_at_long_wavelengths": 2.41, "electronic_permittivity": 5.79, "refractive_index_at_589_nm": 2.59, "refractive_index_at_589_nm_by_polarisation": {"along c": 2.41, "perpendicular to the bc plane": 2.63, "along b": 2.71}, "birefringence_at_long_wavelengths": 0.227, "birefringence_at_589_nm": 0.298, "abbe_number": null, "onset_of_direct_absorption_at_1_per_μm_eV": 2.72, "onset_above_band_gap_eV": 0.75, "onset_of_direct_absorption_at_10_per_μm_eV": 3.22, "direct_absorption_at_589_nm_per_μm": 0, "efficiency_of_an_ideal_solar_cell_0.5_μm_thick_by_direct_absorption_percent": 7.8}, "structure": {"cell": {"a": 6.95, "b": 4.053, "c": 7.19, "beta": 111.26}, "sites": [["Na", "1a", 0, 0, 0], ["Na", "1e", 0.5, 0.5, 0], ["Hg", "1f", 0, 0.5, 0.5], ["Th", "1g", 0.5, 0, 0.5], ["S", "2m", 0.2368, 0, 0.7189], ["S", "2n", 0.2721, 0.5, 0.2511]], "relaxed_in": "r²SCAN", "starting_structure": "a calculated one from the Alexandria database"}, "ground_state": {"method": "r²SCAN", "program": "dft", "energy_above_hull_meV_per_atom": 73, "magnetic_order": "none"}, "notes_on_the_results": {"notes": ["Every transition is moved up by 0.49 eV, which makes the least direct gap 2.16 eV, as in HSE06. The band gap in HSE06 is 1.98 eV, and without phonons nothing is absorbed between the two.", "The transition across r²SCAN's least direct gap, at Γ, is forbidden or nearly so: its Kane energy 2|p|²/m is under 0.01 eV. The first transition at that point whose mean Kane energy is 1 eV or more lies 0.74 eV higher.", "Direct absorption that is under 1 per μm, but can still matter in a thick piece, begins at the least direct gap of 2.16 eV.", "Some polarisation reaches 1 per μm at 2.61 eV, and at 2.88 eV all of them do, a spread of 0.27 eV. The first polarisation lies along a and the last at 6° from c, 76° apart.", "Up to 9 eV, the mean ε₂, smoothed by 0.1 eV, has peaks of 8.1 at 4.5 eV, 7.4 at 5.2 eV, 5.9 at 6.1 eV and 6.6 at 7.3 eV.", "The mean index rises by 0.1833 from 656 to 486 nm, for an Abbe number of 8.7, which doesn't count, since the crystal absorbs at or near those wavelengths.", "Sunlight (AM1.5G) offers 15.1 mA/cm² above the band gap of 1.98 eV, of which a film 500 nm thick on a mirror, with no reflection at its front, absorbs 5.2 by direct transitions. With only the radiative loss of a perfect absorber with that gap, a film's efficiency would be 7.8%."]}, "run_times": {"this_property": ["HSE06 single point with band energies (8 atoms, 54 k-points, bands at 6 k-points): 15 s on 16 vCPUs (Intel Xeon).", "r²SCAN single point with independent-particle optics (8 atoms, 100 k-points, 50-point k-mesh for the optics, 85 bands, k·p interpolation between the k-points): 37 s on 4 vCPUs (Intel Xeon).", "r²SCAN single point with independent-particle optics (8 atoms, 100 k-points, 1 k-point for the optics, 27 empty bands): 14 s on 4 vCPUs (Intel Xeon).", "Together these used 7.4 vCPU-minutes."]}}